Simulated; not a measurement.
{"formula": "Ni2RhCu", "space_group": "P4/mmm", "property": "relaxed structure and formation energy", "method": {"name": "r²SCAN", "program": "dft", "known_error": "On magnetic metals in our tests, it missed measured formation enthalpies by 0.08 eV per atom and volumes by 2% on average. Its competing phases and elements may have used any of our builds. Put on one zero, their energies agreed within 0.13 meV per atom in nine of ten, but about one magnetic run in fifty ended in another state."}, "notes": ["A learned potential took the relaxation's first steps, and DFT finished it. No distortion of lower symmetry was looked for, except any that an order of spins or orbitals brings, so the crystal may be unstable against one.", "The hull is built from a list of measured and predicted phases of these elements, in the same method. Most of those were relaxed by a learned potential and then loosely by DFT, which in a few left the potential's cell as it was.", "In our tests the cohesive energies of 22 transition metals missed by 0.4 eV per atom on average, and a compound carries its elements' errors in proportion.", "The states at the Fermi level are averaged over about 0.1 eV.", "The formation energy is relative to ferromagnetic fcc Ni, fcc Rh and fcc Cu.", "Our list of phases has no other structure of this formula, so none was compared.", "The calculation leaves out spin–orbit coupling, which is strong on Rh, and can change or remove the moments, and with them the order and any gap.", "r²SCAN can give a metal moments that are too large, or that the real one lacks, and can choose the wrong order."], "caution": "Some of these results are doubtful; see the notes after them.", "values": {"formation_energy_eV_per_atom": 0.039, "energy_above_hull_meV_per_atom": 41, "cohesive_energy_eV_per_atom": 4.62, "band_gap_eV": 0.0, "states_at_fermi_level_per_eV_per_atom": 0.62, "unenhanced_sommerfeld_coefficient_mJ_per_K2_per_mol_of_atoms": 1.45, "density_g_per_cm3": 10.07, "volume_Å3_per_atom": 11.7, "magnetic_order": "ferromagnetic", "kind_of_order_is_decided_in_this_method": false, "net_moment_μB_per_formula_unit": 2.28, "dimensions_of_bonding": 3, "is_polar": false, "nearest_neighbours_Å": {"Ni–Cu": 2.49, "Ni–Rh": 2.56}, "neighbours": {"Ni": "4 Cu at 2.49 Å, 4 Rh at 2.56 Å and 4 Ni at 2.60 Å [cuboctahedron]", "Rh": "8 Ni at 2.56 Å and 4 Rh at 2.60 Å [cuboctahedron]", "Cu": "8 Ni at 2.49 Å and 4 Cu at 2.60 Å [cuboctahedron]"}, "shortest_distances_of_other_pairs_Å": {"Rh–Cu": 3.46}, "lowest_mixture_of_other_formulas": [{"formula": "Ni4Rh", "space_group": "I4/m", "share_of_atoms": 0.625, "formation_energy_eV_per_atom": -0.002, "structure_is_from": "Alexandria"}, {"formula": "Cu", "share_of_atoms": 0.25}, {"formula": "Rh", "share_of_atoms": 0.125}], "energy_above_that_mixture_meV_per_atom": 41}, "structure": {"cell": {"a": 2.599, "c": 6.926}, "sites": [["Ni", "2g", 0, 0, 0.2579], ["Rh", "1c", 0.5, 0.5, 0], ["Cu", "1d", 0.5, 0.5, 0.5]], "relaxed_in": "r²SCAN", "before_relaxation": {"source": "a calculated one from the Alexandria database", "space_group": "P4/mmm", "cell": {"a": 2.633, "c": 6.998}, "sites": [["Ni", "2g", 0, 0, 0.2571], ["Rh", "1c", 0.5, 0.5, 0], ["Cu", "1d", 0.5, 0.5, 0.5]]}}, "notes_on_the_results": {"notes": ["The magnetic order is undecided, since the lowest states are too close to rank with confidence."]}, "run_times": {"relaxation_and_ground_state": ["The learned potential PET-OMat, first guess at the structure, which DFT may not use (4 atoms): 8 s on 4 vCPUs (AMD EPYC).", "r²SCAN single point, 16 runs: from 7 s (4 atoms, 196 k-points, spin-polarised) to 78 s (8 atoms, 400 k-points, spin-polarised, light settings) on 4 vCPUs (Intel Xeon), summing to 6.2 min.", "r²SCAN single point, 2 runs (spin-polarised): 19 s (8 atoms, 2,352 k-points) and 22 s (16 atoms, 256 k-points, light settings) on 16 vCPUs (AMD EPYC).", "r²SCAN relaxation (4 atoms, 768 k-points, spin-polarised, 6 steps): 20 s on 4 vCPUs (Intel Xeon).", "r²SCAN relaxation, 2 runs (4 atoms, spin-polarised): 13 s (4,536 k-points, 4 steps) and 19 s (4,704 k-points, 5 steps) on 16 vCPUs (AMD EPYC).", "r²SCAN single point, 3 runs (8 atoms, spin-polarised, light settings): from 72 s (400 k-points) to 6.9 min (384 k-points) on 4 vCPUs (Intel Xeon), summing to 11 min.", "r²SCAN single point with band energies (4 atoms, 4,704 k-points, bands at 403 k-points, spin-polarised): 17 s on 16 vCPUs (AMD EPYC).", "Together these used 96 vCPU-minutes."]}}